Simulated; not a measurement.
{"series": "Core levels after adsorption of Zr(NMe2)4 on the metals, nitrides and oxides that meet in selective deposition", "what_changes": "the surface", "about": "These values are gathered from the members' own records, and the series may have further members that aren't given here. A pair of members is compared in the methods that have both. The methods disagree on it if two put it in opposite orders, each by more than any stated margin, and it's otherwise too close to tell if one is within that margin. Signs are counted likewise. A percentage is null where the mean size is within the margin. Agreement between methods doesn't show that they're right.", "quantities": [{"quantity": "Zr 3d5/2 binding energy from the Fermi level, in eV", "methods_and_checks": ["Plane-wave PAW DFT in VASP 6.6.1, as the difference of total energies with and without a core hole, corrected on a surface for the hole's periodic images. Each functional takes the same structure, which r²SCAN+rVV10 in our DFT code relaxed, mostly from a learned potential's proposal. Each element's binding energies are tied to one measured line, so the functionals' agreement on their size shows little, and it's their changes between members that test them. The runs have a frozen core, and on our test molecules r²SCAN's 2p shifts of Al, Si, P and S were on average 6 to 7% larger than all-electron PySCF's, by up to 0.6 eV, and some metals' were off by as large a share or more. A small shift whose initial- and final-state parts nearly cancel can be off by a larger one. A member with unlike atoms of an element gives the sort that its note names. Unless the quantity names an element, that atom can be of another element from one member to the next, as the one that binds comes first. Outside metals each face has its own zero, its vacuum level, so a change of binding energy between faces includes that of their potentials, and spectra wouldn't show it as it stands. Members can differ in their site and coverage, and their own records have the known errors."], "members": [{"member": "bare Cu(111)", "note": "3d5/2 of Zr in Zr(NMe2)4, bonded to 4 N, and to Cu of the surface; its sort is unchecked against measurements", "r²SCAN": 180.4, "RPBE": 180.27, "PBEsol": 180.1}, {"member": "bare Ru(0001)", "note": "3d5/2 of Zr in Zr(NMe2)4, bonded to 4 N, and to Ru of the surface; its sort is unchecked against measurements", "r²SCAN": 179.91, "RPBE": 179.78, "PBEsol": 179.68}, {"member": "Ru(0001), with a quarter layer of O in hcp hollows (2×2)", "note": "3d5/2 of Zr in Zr(NMe2)4, bonded to 4 N, and to O and Ru of the surface; its sort is unchecked against measurements", "r²SCAN": 180.22, "RPBE": 180.09, "PBEsol": 179.95}, {"member": "bare Mo(110)", "note": "3d5/2 of Zr in Zr(NMe2)4, bonded to 4 N; its sort is unchecked against measurements", "r²SCAN": 179.81, "RPBE": 179.72, "PBEsol": 179.64}, {"member": "Mo(110), with half a layer of O in threefold hollows (2×1)", "note": "3d5/2 of Zr in Zr(NMe2)4, bonded to 4 N, and to 2 O of the surface; its own record has a doubt; its sort is unchecked against measurements", "r²SCAN": 180.82, "RPBE": 180.65, "PBEsol": 180.5}, {"member": "bare W(110)", "note": "3d5/2 of Zr in Zr(NMe2)4, bonded to 4 N; its sort is unchecked against measurements", "r²SCAN": 179.76, "RPBE": 179.66, "PBEsol": 179.59}, {"member": "bare TiN(100)", "note": "3d5/2 of Zr in Zr(NMe2)4, bonded to 4 N, and to N of the surface; its sort is unchecked against measurements", "r²SCAN": 180.46, "RPBE": 180.32, "PBEsol": 180.24}], "agreement": {"margin": 0.1, "all methods": {"on_each_member's_sign": {"agree": 7, "disagree": 0}, "on_each_pair's_order": {"agree": 17, "disagree": 0, "too_close_to_tell": 4}}, "RPBE against r²SCAN": {"on_each_member's_sign": {"agree": 7, "disagree": 0}, "on_each_pair's_order": {"agree": 18, "disagree": 0, "too_close_to_tell": 3}, "mean_difference": -0.127, "mean_absolute_difference_as_percent_of_the_mean_size": 0.1, "mean_absolute_difference_in_changes_between_members_as_percent_of_their_mean_size": 6.4}, "PBEsol against r²SCAN": {"on_each_member's_sign": {"agree": 7, "disagree": 0}, "on_each_pair's_order": {"agree": 17, "disagree": 0, "too_close_to_tell": 4}, "mean_difference": -0.24, "mean_absolute_difference_as_percent_of_the_mean_size": 0.1, "mean_absolute_difference_in_changes_between_members_as_percent_of_their_mean_size": 15.3}}}, {"quantity": "shift from free Zr(NMe2)4's Zr bonded to 4 N, in eV", "methods_and_checks": ["Plane-wave PAW DFT in VASP 6.6.1, as the difference of total energies with and without a core hole, corrected on a surface for the hole's periodic images. Each functional takes the same structure, which r²SCAN+rVV10 in our DFT code relaxed, mostly from a learned potential's proposal. Each element's binding energies are tied to one measured line, so the functionals' agreement on their size shows little, and it's their changes between members that test them. The runs have a frozen core, and on our test molecules r²SCAN's 2p shifts of Al, Si, P and S were on average 6 to 7% larger than all-electron PySCF's, by up to 0.6 eV, and some metals' were off by as large a share or more. A small shift whose initial- and final-state parts nearly cancel can be off by a larger one. A member with unlike atoms of an element gives the sort that its note names. Unless the quantity names an element, that atom can be of another element from one member to the next, as the one that binds comes first. Outside metals each face has its own zero, its vacuum level, so a change of binding energy between faces includes that of their potentials, and spectra wouldn't show it as it stands. Members can differ in their site and coverage, and their own records have the known errors."], "members": [{"member": "bare Cu(111)", "note": "3d5/2 of Zr in Zr(NMe2)4, bonded to 4 N, and to Cu of the surface; counted from free Zr(NMe2)4's Zr bonded to 4 N; its sort is unchecked against measurements", "r²SCAN": 0.03, "RPBE": -0.15, "PBEsol": 0.09}, {"member": "bare Ru(0001)", "note": "3d5/2 of Zr in Zr(NMe2)4, bonded to 4 N, and to Ru of the surface; counted from free Zr(NMe2)4's Zr bonded to 4 N; its sort is unchecked against measurements", "r²SCAN": -0.26, "RPBE": -0.38, "PBEsol": -0.08}, {"member": "Ru(0001), with a quarter layer of O in hcp hollows (2×2)", "note": "3d5/2 of Zr in Zr(NMe2)4, bonded to 4 N, and to O and Ru of the surface; counted from free Zr(NMe2)4's Zr bonded to 4 N; its sort is unchecked against measurements", "r²SCAN": 0.21, "RPBE": 0.08, "PBEsol": 0.32}, {"member": "bare Mo(110)", "note": "3d5/2 of Zr in Zr(NMe2)4, bonded to 4 N; counted from free Zr(NMe2)4's Zr bonded to 4 N; its sort is unchecked against measurements", "r²SCAN": -0.77, "RPBE": -0.86, "PBEsol": -0.55}, {"member": "Mo(110), with half a layer of O in threefold hollows (2×1)", "note": "3d5/2 of Zr in Zr(NMe2)4, bonded to 4 N, and to 2 O of the surface; counted from free Zr(NMe2)4's Zr bonded to 4 N; its own record has a doubt; its sort is unchecked against measurements", "r²SCAN": 0.7, "RPBE": 0.52, "PBEsol": 0.73}, {"member": "bare W(110)", "note": "3d5/2 of Zr in Zr(NMe2)4, bonded to 4 N; counted from free Zr(NMe2)4's Zr bonded to 4 N; its sort is unchecked against measurements", "r²SCAN": -0.55, "RPBE": -0.69, "PBEsol": -0.43}, {"member": "bare TiN(100)", "note": "3d5/2 of Zr in Zr(NMe2)4, bonded to 4 N, and to N of the surface; counted from free Zr(NMe2)4's Zr bonded to 4 N; its sort is unchecked against measurements", "r²SCAN": -2.05, "RPBE": -2.08, "PBEsol": -1.78}, {"member": "β-Si₃N₄(0001) with 6.0 NH₂ and 6.0 NH per nm²", "note": "3d5/2 of Zr in Zr(NMe2)4 (which has no bond to the surface), bonded to 4 N; counted from free Zr(NMe2)4's Zr bonded to 4 N; its sort is unchecked against measurements", "r²SCAN": -0.6, "HSE06": -0.6, "PBEsol": -0.62}, {"member": "hydroxylated α-Al₂O₃(0001), with 15.3 bridging OH per nm²", "note": "3d5/2 of Zr in Zr(NMe2)4, bonded to 4 N, and to O of the surface; counted from free Zr(NMe2)4's Zr bonded to 4 N; its sort is unchecked against measurements", "r²SCAN": -0.42, "HSE06": -0.4, "PBEsol": -0.43}, {"member": "hydroxylated monoclinic HfO₂(-111), with 2.3 terminal OH and 2.3 bridging OH per nm²", "note": "3d5/2 of Zr in Zr(NMe2)4, bonded to 4 N, and to 2 O of the surface; counted from free Zr(NMe2)4's Zr bonded to 4 N; its sort is unchecked against measurements", "r²SCAN": 0.83, "HSE06": 0.85, "PBEsol": 0.77}, {"member": "amorphous SiO₂ with 4.1 OH per nm²", "note": "3d5/2 of Zr in Zr(NMe2)4 (which has no bond to the surface), bonded to 4 N; counted from free Zr(NMe2)4's Zr bonded to 4 N; its sort is unchecked against measurements", "r²SCAN": 0.71, "HSE06": 0.72, "PBEsol": 0.68}, {"member": "α-cristobalite SiO₂(101) with 4.9 single silanols per nm²", "note": "3d5/2 of Zr in Zr(NMe2)4 (which has no bond to the surface), bonded to 4 N; counted from free Zr(NMe2)4's Zr bonded to 4 N; its sort is unchecked against measurements", "r²SCAN": 0.8, "HSE06": 0.82, "PBEsol": 0.78}, {"member": "amorphous SiO₂ with 4.1 Si–CH₃ per nm²", "note": "3d5/2 of Zr in Zr(NMe2)4 (which has no bond to the surface), bonded to 4 N; counted from free Zr(NMe2)4's Zr bonded to 4 N; its sort is unchecked against measurements", "r²SCAN": -0.67, "HSE06": -0.67, "PBEsol": -0.7}, {"member": "α-cristobalite SiO₂(101) with 2.4 OSiMe₃ and 2.4 OH per nm²", "note": "3d5/2 of Zr in Zr(NMe2)4 (which has no bond to the surface), bonded to 4 N; counted from free Zr(NMe2)4's Zr bonded to 4 N; its sort is unchecked against measurements", "r²SCAN": -0.64, "HSE06": -0.64, "PBEsol": -0.66}], "agreement": {"margin": 0.1, "all methods": {"on_each_member's_sign": {"agree": 11, "disagree": 0, "too_close_to_tell": 3}, "on_each_pair's_order": {"agree": 76, "disagree": 1, "too_close_to_tell": 14}}, "PBEsol against r²SCAN": {"on_each_member's_sign": {"agree": 12, "disagree": 0, "too_close_to_tell": 2}, "on_each_pair's_order": {"agree": 76, "disagree": 1, "too_close_to_tell": 14}, "mean_difference": 0.0571, "mean_absolute_difference_as_percent_of_the_mean_size": 12.8, "mean_absolute_difference_in_changes_between_members_as_percent_of_their_mean_size": 13.1}, "RPBE against r²SCAN": {"on_each_member's_sign": {"agree": 5, "disagree": 0, "too_close_to_tell": 2}, "on_each_pair's_order": {"agree": 21, "disagree": 0}, "mean_difference": -0.124, "mean_absolute_difference_as_percent_of_the_mean_size": 19.0, "mean_absolute_difference_in_changes_between_members_as_percent_of_their_mean_size": 6.0}, "HSE06 against r²SCAN": {"on_each_member's_sign": {"agree": 7, "disagree": 0}, "on_each_pair's_order": {"agree": 16, "disagree": 0, "too_close_to_tell": 5}, "mean_difference": 0.01, "mean_absolute_difference_as_percent_of_the_mean_size": 1.5, "mean_absolute_difference_in_changes_between_members_as_percent_of_their_mean_size": 1.4}}}, {"quantity": "N 1s binding energy from the Fermi level, in eV", "methods_and_checks": ["Plane-wave PAW DFT in VASP 6.6.1, as the difference of total energies with and without a core hole, corrected on a surface for the hole's periodic images. Each functional takes the same structure, which r²SCAN+rVV10 in our DFT code relaxed, mostly from a learned potential's proposal. Each element's binding energies are tied to one measured line, so the functionals' agreement on their size shows little, and it's their changes between members that test them. The runs have a frozen core, and on our test molecules r²SCAN's 2p shifts of Al, Si, P and S were on average 6 to 7% larger than all-electron PySCF's, by up to 0.6 eV, and some metals' were off by as large a share or more. A small shift whose initial- and final-state parts nearly cancel can be off by a larger one. A member with unlike atoms of an element gives the sort that its note names. Unless the quantity names an element, that atom can be of another element from one member to the next, as the one that binds comes first. Outside metals each face has its own zero, its vacuum level, so a change of binding energy between faces includes that of their potentials, and spectra wouldn't show it as it stands. Members can differ in their site and coverage, and their own records have the known errors."], "members": [{"member": "bare Cu(111)", "note": "1s of N in Zr(NMe2)4, bonded to 2 C and Zr, and to Cu of the surface; its sort is unchecked against measurements", "r²SCAN": 398.2, "RPBE": 398.25, "PBEsol": 398.35}, {"member": "bare Ru(0001)", "note": "1s of N in Zr(NMe2)4, bonded to 2 C and Zr, and to Ru of the surface; its sort is unchecked against measurements", "r²SCAN": 398.61, "RPBE": 398.62, "PBEsol": 398.75}, {"member": "Ru(0001), with a quarter layer of O in hcp hollows (2×2)", "note": "1s of N in Zr(NMe2)4, bonded to 2 C and Zr, and to Ru of the surface; its sort is unchecked against measurements", "r²SCAN": 397.5, "RPBE": 397.59, "PBEsol": 397.75}, {"member": "bare Mo(110)", "note": "1s of N in Zr(NMe2)4, bonded to 2 C and Zr, and to Mo of the surface; its sort is unchecked against measurements", "r²SCAN": 398.65, "RPBE": 398.65, "PBEsol": 398.78}, {"member": "Mo(110), with half a layer of O in threefold hollows (2×1)", "note": "1s of N in Zr(NMe2)4, bonded to 2 C and Zr, and to 2 Mo of the surface; its own record has a doubt; its sort is unchecked against measurements", "r²SCAN": 398.45, "RPBE": 398.5, "PBEsol": 398.66}, {"member": "bare W(110)", "note": "1s of N in Zr(NMe2)4, bonded to 2 C and Zr, and to W of the surface; its sort is unchecked against measurements", "r²SCAN": 398.64, "RPBE": 398.66, "PBEsol": 398.8}, {"member": "bare TiN(100)", "note": "1s of N in Zr(NMe2)4, bonded to 2 C and Zr, and to Ti of the surface; its own record has a doubt; its sort is unchecked against measurements. With a hole in every cell the work function is under 2 eV, so the species probably draws too many electrons.", "r²SCAN": 399.14, "RPBE": 399.07, "PBEsol": 399.16}], "agreement": {"margin": 0.1, "all methods": {"on_each_member's_sign": {"agree": 7, "disagree": 0}, "on_each_pair's_order": {"agree": 17, "disagree": 0, "too_close_to_tell": 4}}, "RPBE against r²SCAN": {"on_each_member's_sign": {"agree": 7, "disagree": 0}, "on_each_pair's_order": {"agree": 18, "disagree": 0, "too_close_to_tell": 3}, "mean_difference": 0.0214, "mean_absolute_difference_as_percent_of_the_mean_size": 0.0, "mean_absolute_difference_in_changes_between_members_as_percent_of_their_mean_size": 10.3}, "PBEsol against r²SCAN": {"on_each_member's_sign": {"agree": 7, "disagree": 0}, "on_each_pair's_order": {"agree": 17, "disagree": 0, "too_close_to_tell": 4}, "mean_difference": 0.151, "mean_absolute_difference_as_percent_of_the_mean_size": 0.0, "mean_absolute_difference_in_changes_between_members_as_percent_of_their_mean_size": 14.5}}}, {"quantity": "shift from free Zr(NMe2)4's N bonded to 2 C and Zr, in eV", "methods_and_checks": ["Plane-wave PAW DFT in VASP 6.6.1, as the difference of total energies with and without a core hole, corrected on a surface for the hole's periodic images. Each functional takes the same structure, which r²SCAN+rVV10 in our DFT code relaxed, mostly from a learned potential's proposal. Each element's binding energies are tied to one measured line, so the functionals' agreement on their size shows little, and it's their changes between members that test them. The runs have a frozen core, and on our test molecules r²SCAN's 2p shifts of Al, Si, P and S were on average 6 to 7% larger than all-electron PySCF's, by up to 0.6 eV, and some metals' were off by as large a share or more. A small shift whose initial- and final-state parts nearly cancel can be off by a larger one. A member with unlike atoms of an element gives the sort that its note names. Unless the quantity names an element, that atom can be of another element from one member to the next, as the one that binds comes first. Outside metals each face has its own zero, its vacuum level, so a change of binding energy between faces includes that of their potentials, and spectra wouldn't show it as it stands. Members can differ in their site and coverage, and their own records have the known errors."], "members": [{"member": "bare Cu(111)", "note": "1s of N in Zr(NMe2)4, bonded to 2 C and Zr, and to Cu of the surface; counted from free Zr(NMe2)4's N bonded to 2 C and Zr; its sort is unchecked against measurements", "r²SCAN": 0.21, "RPBE": 0.07, "PBEsol": 0.26}, {"member": "bare Ru(0001)", "note": "1s of N in Zr(NMe2)4, bonded to 2 C and Zr, and to Ru of the surface; counted from free Zr(NMe2)4's N bonded to 2 C and Zr; its sort is unchecked against measurements", "r²SCAN": 0.81, "RPBE": 0.69, "PBEsol": 0.91}, {"member": "Ru(0001), with a quarter layer of O in hcp hollows (2×2)", "note": "1s of N in Zr(NMe2)4, bonded to 2 C and Zr, and to Ru of the surface; counted from free Zr(NMe2)4's N bonded to 2 C and Zr; its sort is unchecked against measurements", "r²SCAN": -0.13, "RPBE": -0.18, "PBEsol": 0.04}, {"member": "bare Mo(110)", "note": "1s of N in Zr(NMe2)4, bonded to 2 C and Zr, and to Mo of the surface; counted from free Zr(NMe2)4's N bonded to 2 C and Zr; its sort is unchecked against measurements", "r²SCAN": 0.44, "RPBE": 0.31, "PBEsol": 0.51}, {"member": "Mo(110), with half a layer of O in threefold hollows (2×1)", "note": "1s of N in Zr(NMe2)4, bonded to 2 C and Zr, and to 2 Mo of the surface; counted from free Zr(NMe2)4's N bonded to 2 C and Zr; its own record has a doubt; its sort is unchecked against measurements", "r²SCAN": 0.71, "RPBE": 0.61, "PBEsol": 0.8}, {"member": "bare W(110)", "note": "1s of N in Zr(NMe2)4, bonded to 2 C and Zr, and to W of the surface; counted from free Zr(NMe2)4's N bonded to 2 C and Zr; its sort is unchecked against measurements", "r²SCAN": 0.71, "RPBE": 0.55, "PBEsol": 0.71}, {"member": "bare TiN(100)", "note": "1s of N in Zr(NMe2)4, bonded to 2 C and Zr, and to Ti of the surface; counted from free Zr(NMe2)4's N bonded to 2 C and Zr; its own record has a doubt; its sort is unchecked against measurements. With a hole in every cell the work function is under 2 eV, so the species probably draws too many electrons.", "r²SCAN": -0.99, "RPBE": -1.09, "PBEsol": -0.94}, {"member": "β-Si₃N₄(0001) with 6.0 NH₂ and 6.0 NH per nm²", "note": "1s of N in Zr(NMe2)4 (which has no bond to the surface), bonded to 2 C and Zr; counted from free Zr(NMe2)4's N bonded to 2 C and Zr; its sort is unchecked against measurements", "r²SCAN": -0.69, "HSE06": -0.68, "PBEsol": -0.71}, {"member": "hydroxylated α-Al₂O₃(0001), with 15.3 bridging OH per nm²", "note": "1s of N in Zr(NMe2)4, bonded to 2 C and Zr; the mean of 1 at -1.35 and 3 at -0.92 in r²SCAN; counted from free Zr(NMe2)4's N bonded to 2 C and Zr; its sort is unchecked against measurements", "r²SCAN": -1.02, "HSE06": -1.03, "PBEsol": -1.01}, {"member": "hydroxylated monoclinic HfO₂(-111), with 2.3 terminal OH and 2.3 bridging OH per nm²", "note": "1s of N in Zr(NMe2)4, bonded to 2 C and Zr, and to Hf of the surface; counted from free Zr(NMe2)4's N bonded to 2 C and Zr; its sort is unchecked against measurements", "r²SCAN": -0.09, "HSE06": -0.04, "PBEsol": -0.09}, {"member": "amorphous SiO₂ with 4.1 OH per nm²", "note": "1s of N in Zr(NMe2)4 (which has no bond to the surface), bonded to 2 C and Zr; counted from free Zr(NMe2)4's N bonded to 2 C and Zr; its sort is unchecked against measurements", "r²SCAN": 0.61, "HSE06": 0.63, "PBEsol": 0.59}, {"member": "α-cristobalite SiO₂(101) with 4.9 single silanols per nm²", "note": "1s of N in Zr(NMe2)4 (which has no bond to the surface), bonded to 2 C and Zr; counted from free Zr(NMe2)4's N bonded to 2 C and Zr; its sort is unchecked against measurements", "r²SCAN": 0.68, "HSE06": 0.69, "PBEsol": 0.66}, {"member": "amorphous SiO₂ with 4.1 Si–CH₃ per nm²", "note": "1s of N in Zr(NMe2)4 (which has no bond to the surface), bonded to 2 C and Zr; counted from free Zr(NMe2)4's N bonded to 2 C and Zr; its sort is unchecked against measurements", "r²SCAN": -0.67, "HSE06": -0.67, "PBEsol": -0.71}, {"member": "α-cristobalite SiO₂(101) with 2.4 OSiMe₃ and 2.4 OH per nm²", "note": "1s of N in Zr(NMe2)4 (which has no bond to the surface), bonded to 2 C and Zr; counted from free Zr(NMe2)4's N bonded to 2 C and Zr; its sort is unchecked against measurements", "r²SCAN": -0.81, "HSE06": -0.81, "PBEsol": -0.83}], "agreement": {"margin": 0.1, "all methods": {"on_each_member's_sign": {"agree": 11, "disagree": 0, "too_close_to_tell": 3}, "on_each_pair's_order": {"agree": 79, "disagree": 0, "too_close_to_tell": 12}}, "PBEsol against r²SCAN": {"on_each_member's_sign": {"agree": 12, "disagree": 0, "too_close_to_tell": 2}, "on_each_pair's_order": {"agree": 79, "disagree": 0, "too_close_to_tell": 12}, "mean_difference": 0.03, "mean_absolute_difference_as_percent_of_the_mean_size": 7.7, "mean_absolute_difference_in_changes_between_members_as_percent_of_their_mean_size": 8.3}, "RPBE against r²SCAN": {"on_each_member's_sign": {"agree": 6, "disagree": 0, "too_close_to_tell": 1}, "on_each_pair's_order": {"agree": 18, "disagree": 0, "too_close_to_tell": 3}, "mean_difference": -0.114, "mean_absolute_difference_as_percent_of_the_mean_size": 20.0, "mean_absolute_difference_in_changes_between_members_as_percent_of_their_mean_size": 5.8}, "HSE06 against r²SCAN": {"on_each_member's_sign": {"agree": 6, "disagree": 0, "too_close_to_tell": 1}, "on_each_pair's_order": {"agree": 19, "disagree": 0, "too_close_to_tell": 2}, "mean_difference": 0.0114, "mean_absolute_difference_as_percent_of_the_mean_size": 2.2, "mean_absolute_difference_in_changes_between_members_as_percent_of_their_mean_size": 2.7}}}, {"quantity": "C 1s binding energy from the Fermi level, in eV", "methods_and_checks": ["Plane-wave PAW DFT in VASP 6.6.1, as the difference of total energies with and without a core hole, corrected on a surface for the hole's periodic images. Each functional takes the same structure, which r²SCAN+rVV10 in our DFT code relaxed, mostly from a learned potential's proposal. Each element's binding energies are tied to one measured line, so the functionals' agreement on their size shows little, and it's their changes between members that test them. The runs have a frozen core, and on our test molecules r²SCAN's 2p shifts of Al, Si, P and S were on average 6 to 7% larger than all-electron PySCF's, by up to 0.6 eV, and some metals' were off by as large a share or more. A small shift whose initial- and final-state parts nearly cancel can be off by a larger one. A member with unlike atoms of an element gives the sort that its note names. Unless the quantity names an element, that atom can be of another element from one member to the next, as the one that binds comes first. Outside metals each face has its own zero, its vacuum level, so a change of binding energy between faces includes that of their potentials, and spectra wouldn't show it as it stands. Members can differ in their site and coverage, and their own records have the known errors."], "members": [{"member": "bare Cu(111)", "note": "1s of C in Zr(NMe2)4, bonded to 3 H and N; its sort is unchecked against measurements", "r²SCAN": 285.56, "RPBE": 285.55, "PBEsol": 285.46}, {"member": "bare Ru(0001)", "note": "1s of C in Zr(NMe2)4, bonded to 3 H and N; its sort is unchecked against measurements", "r²SCAN": 285.48, "RPBE": 285.41, "PBEsol": 285.35}, {"member": "Ru(0001), with a quarter layer of O in hcp hollows (2×2)", "note": "1s of C in Zr(NMe2)4, bonded to 3 H and N; its sort is unchecked against measurements", "r²SCAN": 284.62, "RPBE": 284.65, "PBEsol": 284.6}, {"member": "bare Mo(110)", "note": "1s of C in Zr(NMe2)4, bonded to 3 H and N; its sort is unchecked against measurements", "r²SCAN": 285.65, "RPBE": 285.56, "PBEsol": 285.52}, {"member": "Mo(110), with half a layer of O in threefold hollows (2×1)", "note": "1s of C in Zr(NMe2)4, bonded to 3 H and N; its own record has a doubt; its sort is unchecked against measurements", "r²SCAN": 285.27, "RPBE": 285.26, "PBEsol": 285.2}, {"member": "bare W(110)", "note": "1s of C in Zr(NMe2)4, bonded to 3 H and N; its sort is unchecked against measurements", "r²SCAN": 285.55, "RPBE": 285.49, "PBEsol": 285.46}, {"member": "bare TiN(100)", "note": "1s of C in Zr(NMe2)4, bonded to 3 H and N; its own record has a doubt; its sort is unchecked against measurements. With a hole in every cell the work function is under 2 eV, so the species probably draws too many electrons.", "r²SCAN": 286.66, "RPBE": 286.54, "PBEsol": 286.45}], "agreement": {"margin": 0.1, "all methods": {"on_each_member's_sign": {"agree": 7, "disagree": 0}, "on_each_pair's_order": {"agree": 16, "disagree": 0, "too_close_to_tell": 5}}, "RPBE against r²SCAN": {"on_each_member's_sign": {"agree": 7, "disagree": 0}, "on_each_pair's_order": {"agree": 16, "disagree": 0, "too_close_to_tell": 5}, "mean_difference": -0.0471, "mean_absolute_difference_as_percent_of_the_mean_size": 0.0, "mean_absolute_difference_in_changes_between_members_as_percent_of_their_mean_size": 9.6}, "PBEsol against r²SCAN": {"on_each_member's_sign": {"agree": 7, "disagree": 0}, "on_each_pair's_order": {"agree": 16, "disagree": 0, "too_close_to_tell": 5}, "mean_difference": -0.107, "mean_absolute_difference_as_percent_of_the_mean_size": 0.0, "mean_absolute_difference_in_changes_between_members_as_percent_of_their_mean_size": 10.5}}}, {"quantity": "shift from free Zr(NMe2)4's C bonded to 3 H and N, in eV", "methods_and_checks": ["Plane-wave PAW DFT in VASP 6.6.1, as the difference of total energies with and without a core hole, corrected on a surface for the hole's periodic images. Each functional takes the same structure, which r²SCAN+rVV10 in our DFT code relaxed, mostly from a learned potential's proposal. Each element's binding energies are tied to one measured line, so the functionals' agreement on their size shows little, and it's their changes between members that test them. The runs have a frozen core, and on our test molecules r²SCAN's 2p shifts of Al, Si, P and S were on average 6 to 7% larger than all-electron PySCF's, by up to 0.6 eV, and some metals' were off by as large a share or more. A small shift whose initial- and final-state parts nearly cancel can be off by a larger one. A member with unlike atoms of an element gives the sort that its note names. Unless the quantity names an element, that atom can be of another element from one member to the next, as the one that binds comes first. Outside metals each face has its own zero, its vacuum level, so a change of binding energy between faces includes that of their potentials, and spectra wouldn't show it as it stands. Members can differ in their site and coverage, and their own records have the known errors."], "members": [{"member": "bare Cu(111)", "note": "1s of C in Zr(NMe2)4, bonded to 3 H and N; counted from free Zr(NMe2)4's C bonded to 3 H and N (the mean of 8 such atoms, at 290.89 eV in r²SCAN, which lie from 290.81 to 290.98); its sort is unchecked against measurements", "r²SCAN": -0.48, "RPBE": -0.65, "PBEsol": -0.48}, {"member": "bare Ru(0001)", "note": "1s of C in Zr(NMe2)4, bonded to 3 H and N; counted from free Zr(NMe2)4's C bonded to 3 H and N (the mean of 8 such atoms, at 290.89 eV in r²SCAN, which lie from 290.81 to 290.98); its sort is unchecked against measurements", "r²SCAN": -0.36, "RPBE": -0.54, "PBEsol": -0.35}, {"member": "Ru(0001), with a quarter layer of O in hcp hollows (2×2)", "note": "1s of C in Zr(NMe2)4, bonded to 3 H and N; counted from free Zr(NMe2)4's C bonded to 3 H and N (the mean of 8 such atoms, at 290.89 eV in r²SCAN, which lie from 290.81 to 290.98); its sort is unchecked against measurements", "r²SCAN": -1.06, "RPBE": -1.15, "PBEsol": -0.96}, {"member": "bare Mo(110)", "note": "1s of C in Zr(NMe2)4, bonded to 3 H and N; counted from free Zr(NMe2)4's C bonded to 3 H and N (the mean of 8 such atoms, at 290.89 eV in r²SCAN, which lie from 290.81 to 290.98); its sort is unchecked against measurements", "r²SCAN": -0.61, "RPBE": -0.81, "PBEsol": -0.61}, {"member": "Mo(110), with half a layer of O in threefold hollows (2×1)", "note": "1s of C in Zr(NMe2)4, bonded to 3 H and N; counted from free Zr(NMe2)4's C bonded to 3 H and N (the mean of 8 such atoms, at 290.89 eV in r²SCAN, which lie from 290.81 to 290.98); its own record has a doubt; its sort is unchecked against measurements", "r²SCAN": -0.53, "RPBE": -0.65, "PBEsol": -0.51}, {"member": "bare W(110)", "note": "1s of C in Zr(NMe2)4, bonded to 3 H and N; counted from free Zr(NMe2)4's C bonded to 3 H and N (the mean of 8 such atoms, at 290.89 eV in r²SCAN, which lie from 290.81 to 290.98); its sort is unchecked against measurements", "r²SCAN": -0.43, "RPBE": -0.64, "PBEsol": -0.49}, {"member": "bare TiN(100)", "note": "1s of C in Zr(NMe2)4, bonded to 3 H and N; counted from free Zr(NMe2)4's C bonded to 3 H and N (the mean of 8 such atoms, at 290.89 eV in r²SCAN, which lie from 290.81 to 290.98); its own record has a doubt; its sort is unchecked against measurements. With a hole in every cell the work function is under 2 eV, so the species probably draws too many electrons.", "r²SCAN": -1.52, "RPBE": -1.65, "PBEsol": -1.52}, {"member": "β-Si₃N₄(0001) with 6.0 NH₂ and 6.0 NH per nm²", "note": "1s of C in Zr(NMe2)4 (which has no bond to the surface), bonded to 3 H and N; counted from free Zr(NMe2)4's C bonded to 3 H and N (the mean of 8 such atoms, at 290.89 eV in r²SCAN, which lie from 290.81 to 290.98); its sort is unchecked against measurements", "r²SCAN": -1.0, "HSE06": -1.0, "PBEsol": -1.04}, {"member": "hydroxylated α-Al₂O₃(0001), with 15.3 bridging OH per nm²", "note": "1s of C in Zr(NMe2)4, bonded to 3 H and N; counted from free Zr(NMe2)4's C bonded to 3 H and N (the mean of 8 such atoms, at 290.89 eV in r²SCAN, which lie from 290.81 to 290.98); its sort is unchecked against measurements", "r²SCAN": -1.21, "HSE06": -1.23, "PBEsol": -1.21}, {"member": "hydroxylated monoclinic HfO₂(-111), with 2.3 terminal OH and 2.3 bridging OH per nm²", "note": "1s of C in Zr(NMe2)4, bonded to 3 H and N; counted from free Zr(NMe2)4's C bonded to 3 H and N (the mean of 8 such atoms, at 290.89 eV in r²SCAN, which lie from 290.81 to 290.98); its sort is unchecked against measurements", "r²SCAN": -0.81, "HSE06": -0.8, "PBEsol": -0.83}, {"member": "amorphous SiO₂ with 4.1 OH per nm²", "note": "1s of C in Zr(NMe2)4 (which has no bond to the surface), bonded to 3 H and N; counted from free Zr(NMe2)4's C bonded to 3 H and N (the mean of 8 such atoms, at 290.89 eV in r²SCAN, which lie from 290.81 to 290.98); its sort is unchecked against measurements", "r²SCAN": 0.25, "HSE06": 0.26, "PBEsol": 0.2}, {"member": "α-cristobalite SiO₂(101) with 4.9 single silanols per nm²", "note": "1s of C in Zr(NMe2)4 (which has no bond to the surface), bonded to 3 H and N; counted from free Zr(NMe2)4's C bonded to 3 H and N (the mean of 8 such atoms, at 290.89 eV in r²SCAN, which lie from 290.81 to 290.98); its sort is unchecked against measurements", "r²SCAN": 0.39, "HSE06": 0.4, "PBEsol": 0.35}, {"member": "amorphous SiO₂ with 4.1 Si–CH₃ per nm²", "note": "1s of C in Zr(NMe2)4 (which has no bond to the surface), bonded to 3 H and N; counted from free Zr(NMe2)4's C bonded to 3 H and N (the mean of 8 such atoms, at 290.89 eV in r²SCAN, which lie from 290.81 to 290.98); its sort is unchecked against measurements", "r²SCAN": -0.72, "HSE06": -0.72, "PBEsol": -0.75}, {"member": "α-cristobalite SiO₂(101) with 2.4 OSiMe₃ and 2.4 OH per nm²", "note": "1s of C in Zr(NMe2)4 (which has no bond to the surface), bonded to 3 H and N; counted from free Zr(NMe2)4's C bonded to 3 H and N (the mean of 8 such atoms, at 290.89 eV in r²SCAN, which lie from 290.81 to 290.98); its sort is unchecked against measurements", "r²SCAN": -0.8, "HSE06": -0.8, "PBEsol": -0.82}], "agreement": {"margin": 0.1, "all methods": {"on_each_member's_sign": {"agree": 14, "disagree": 0}, "on_each_pair's_order": {"agree": 82, "disagree": 0, "too_close_to_tell": 9}}, "PBEsol against r²SCAN": {"on_each_member's_sign": {"agree": 14, "disagree": 0}, "on_each_pair's_order": {"agree": 82, "disagree": 0, "too_close_to_tell": 9}, "mean_difference": -0.00929, "mean_absolute_difference_as_percent_of_the_mean_size": 3.8, "mean_absolute_difference_in_changes_between_members_as_percent_of_their_mean_size": 7.1}, "RPBE against r²SCAN": {"on_each_member's_sign": {"agree": 7, "disagree": 0}, "on_each_pair's_order": {"agree": 16, "disagree": 0, "too_close_to_tell": 5}, "mean_difference": -0.157, "mean_absolute_difference_as_percent_of_the_mean_size": 22.0, "mean_absolute_difference_in_changes_between_members_as_percent_of_their_mean_size": 11.7}, "HSE06 against r²SCAN": {"on_each_member's_sign": {"agree": 7, "disagree": 0}, "on_each_pair's_order": {"agree": 18, "disagree": 0, "too_close_to_tell": 3}, "mean_difference": 0.00143, "mean_absolute_difference_as_percent_of_the_mean_size": 1.0, "mean_absolute_difference_in_changes_between_members_as_percent_of_their_mean_size": 1.6}}}, {"quantity": "shift from the substrate's own line, of a surface atom that the species has changed, in eV", "methods_and_checks": ["Plane-wave PAW DFT in VASP 6.6.1, as the difference of total energies with and without a core hole, corrected on a surface for the hole's periodic images. Each functional takes the same structure, which r²SCAN+rVV10 in our DFT code relaxed, mostly from a learned potential's proposal. Each element's binding energies are tied to one measured line, so the functionals' agreement on their size shows little, and it's their changes between members that test them. The runs have a frozen core, and on our test molecules r²SCAN's 2p shifts of Al, Si, P and S were on average 6 to 7% larger than all-electron PySCF's, by up to 0.6 eV, and some metals' were off by as large a share or more. A small shift whose initial- and final-state parts nearly cancel can be off by a larger one. A member with unlike atoms of an element gives the sort that its note names. Unless the quantity names an element, that atom can be of another element from one member to the next, as the one that binds comes first. Outside metals each face has its own zero, its vacuum level, so a change of binding energy between faces includes that of their potentials, and spectra wouldn't show it as it stands. Members can differ in their site and coverage, and their own records have the known errors."], "members": [{"member": "bare Cu(111)", "note": "2p3/2 of surface Cu bonded to 9 Cu, and to N of the species; its sort is unchecked against measurements", "r²SCAN": -0.21, "RPBE": -0.21, "PBEsol": -0.21}, {"member": "bare Ru(0001)", "note": "3d5/2 of surface Ru bonded to 9 Ru, and to N of the species; its sort is unchecked against measurements", "r²SCAN": -0.21, "RPBE": -0.2, "PBEsol": -0.18}, {"member": "Ru(0001), with a quarter layer of O in hcp hollows (2×2)", "note": "3d5/2 of surface Ru bonded to 9 Ru, and to N of the species; its sort is unchecked against measurements", "r²SCAN": -0.31, "RPBE": -0.28, "PBEsol": -0.25}, {"member": "bare Mo(110)", "note": "3d5/2 of surface Mo bonded to 10 Mo, and to N of the species; its sort is unchecked against measurements", "r²SCAN": -0.08, "RPBE": -0.09, "PBEsol": -0.09}, {"member": "Mo(110), with half a layer of O in threefold hollows (2×1)", "note": "3d5/2 of surface Mo bonded to O and 10 Mo, and to N of the species; its own record has a doubt; its sort is unchecked against measurements", "r²SCAN": 0.29, "RPBE": 0.24, "PBEsol": 0.24}, {"member": "bare W(110)", "note": "4f7/2 of surface W bonded to 10 W, and to N of the species; its sort is unchecked against measurements", "r²SCAN": -0.12, "RPBE": -0.12, "PBEsol": -0.1}, {"member": "bare TiN(100)", "note": "2p3/2 of surface Ti bonded to 5 N, and to N of the species; the mean of 1 at -0.09 and 2 at 0.18 in r²SCAN; its sort is unchecked against measurements", "r²SCAN": 0.09, "RPBE": 0.06, "PBEsol": 0.06}, {"member": "hydroxylated α-Al₂O₃(0001), with 15.3 bridging OH per nm²", "note": "1s of surface O bonded to H and 2 Al, and to Zr of the species; its sort is unchecked against measurements", "r²SCAN": 1.47, "HSE06": 1.52, "PBEsol": 1.31}, {"member": "hydroxylated monoclinic HfO₂(-111), with 2.3 terminal OH and 2.3 bridging OH per nm²", "note": "4f7/2 of surface Hf bonded to 6 O, and to N of the species; its sort is unchecked against measurements", "r²SCAN": -0.06, "HSE06": -0.04, "PBEsol": -0.07}], "agreement": {"margin": 0.1, "all methods": {"on_each_member's_sign": {"agree": 5, "disagree": 0, "too_close_to_tell": 4}, "on_each_pair's_order": {"agree": 27, "disagree": 0, "too_close_to_tell": 9}}, "PBEsol against r²SCAN": {"on_each_member's_sign": {"agree": 5, "disagree": 0, "too_close_to_tell": 4}, "on_each_pair's_order": {"agree": 27, "disagree": 0, "too_close_to_tell": 9}, "mean_difference": -0.0167, "mean_absolute_difference_as_percent_of_the_mean_size": 13.0, "mean_absolute_difference_in_changes_between_members_as_percent_of_their_mean_size": 13.3}, "RPBE against r²SCAN": {"on_each_member's_sign": {"agree": 5, "disagree": 0, "too_close_to_tell": 2}, "on_each_pair's_order": {"agree": 15, "disagree": 0, "too_close_to_tell": 6}, "mean_difference": -0.00714, "mean_absolute_difference_as_percent_of_the_mean_size": 9.9, "mean_absolute_difference_in_changes_between_members_as_percent_of_their_mean_size": 13.0}, "HSE06 against r²SCAN": {"on_each_member's_sign": {"agree": 1, "disagree": 0, "too_close_to_tell": 1}, "on_each_pair's_order": {"agree": 1, "disagree": 0}, "mean_difference": 0.035, "mean_absolute_difference_as_percent_of_the_mean_size": 4.6, "mean_absolute_difference_in_changes_between_members_as_percent_of_their_mean_size": 2.0}}}, {"quantity": "Zr 3d5/2 binding energy from the clean face's vacuum level, in eV", "methods_and_checks": ["Plane-wave PAW DFT in VASP 6.6.1, as the difference of total energies with and without a core hole, corrected on a surface for the hole's periodic images. Each functional takes the same structure, which r²SCAN+rVV10 in our DFT code relaxed, mostly from a learned potential's proposal. Each element's binding energies are tied to one measured line, so the functionals' agreement on their size shows little, and it's their changes between members that test them. The runs have a frozen core, and on our test molecules r²SCAN's 2p shifts of Al, Si, P and S were on average 6 to 7% larger than all-electron PySCF's, by up to 0.6 eV, and some metals' were off by as large a share or more. A small shift whose initial- and final-state parts nearly cancel can be off by a larger one. A member with unlike atoms of an element gives the sort that its note names. Unless the quantity names an element, that atom can be of another element from one member to the next, as the one that binds comes first. Outside metals each face has its own zero, its vacuum level, so a change of binding energy between faces includes that of their potentials, and spectra wouldn't show it as it stands. Members can differ in their site and coverage, and their own records have the known errors."], "members": [{"member": "β-Si₃N₄(0001) with 6.0 NH₂ and 6.0 NH per nm²", "note": "3d5/2 of Zr in Zr(NMe2)4 (which has no bond to the surface), bonded to 4 N; its sort is unchecked against measurements", "r²SCAN": 184.62, "HSE06": 184.62, "PBEsol": 184.31}, {"member": "hydroxylated α-Al₂O₃(0001), with 15.3 bridging OH per nm²", "note": "3d5/2 of Zr in Zr(NMe2)4, bonded to 4 N, and to O of the surface; its sort is unchecked against measurements", "r²SCAN": 184.8, "HSE06": 184.82, "PBEsol": 184.5}, {"member": "hydroxylated monoclinic HfO₂(-111), with 2.3 terminal OH and 2.3 bridging OH per nm²", "note": "3d5/2 of Zr in Zr(NMe2)4, bonded to 4 N, and to 2 O of the surface; its sort is unchecked against measurements", "r²SCAN": 186.05, "HSE06": 186.07, "PBEsol": 185.7}, {"member": "amorphous SiO₂ with 4.1 OH per nm²", "note": "3d5/2 of Zr in Zr(NMe2)4 (which has no bond to the surface), bonded to 4 N; its sort is unchecked against measurements", "r²SCAN": 185.92, "HSE06": 185.94, "PBEsol": 185.61}, {"member": "α-cristobalite SiO₂(101) with 4.9 single silanols per nm²", "note": "3d5/2 of Zr in Zr(NMe2)4 (which has no bond to the surface), bonded to 4 N; its sort is unchecked against measurements", "r²SCAN": 186.02, "HSE06": 186.04, "PBEsol": 185.71}, {"member": "amorphous SiO₂ with 4.1 Si–CH₃ per nm²", "note": "3d5/2 of Zr in Zr(NMe2)4 (which has no bond to the surface), bonded to 4 N; its sort is unchecked against measurements", "r²SCAN": 184.55, "HSE06": 184.55, "PBEsol": 184.23}, {"member": "α-cristobalite SiO₂(101) with 2.4 OSiMe₃ and 2.4 OH per nm²", "note": "3d5/2 of Zr in Zr(NMe2)4 (which has no bond to the surface), bonded to 4 N; its sort is unchecked against measurements", "r²SCAN": 184.58, "HSE06": 184.58, "PBEsol": 184.27}], "agreement": {"margin": 0.1, "all methods": {"on_each_member's_sign": {"agree": 7, "disagree": 0}, "on_each_pair's_order": {"agree": 15, "disagree": 0, "too_close_to_tell": 6}}, "HSE06 against r²SCAN": {"on_each_member's_sign": {"agree": 7, "disagree": 0}, "on_each_pair's_order": {"agree": 16, "disagree": 0, "too_close_to_tell": 5}, "mean_difference": 0.0114, "mean_absolute_difference_as_percent_of_the_mean_size": 0.0, "mean_absolute_difference_in_changes_between_members_as_percent_of_their_mean_size": 1.4}, "PBEsol against r²SCAN": {"on_each_member's_sign": {"agree": 7, "disagree": 0}, "on_each_pair's_order": {"agree": 15, "disagree": 0, "too_close_to_tell": 6}, "mean_difference": -0.316, "mean_absolute_difference_as_percent_of_the_mean_size": 0.2, "mean_absolute_difference_in_changes_between_members_as_percent_of_their_mean_size": 2.0}}}, {"quantity": "N 1s binding energy from the clean face's vacuum level, in eV", "methods_and_checks": ["Plane-wave PAW DFT in VASP 6.6.1, as the difference of total energies with and without a core hole, corrected on a surface for the hole's periodic images. Each functional takes the same structure, which r²SCAN+rVV10 in our DFT code relaxed, mostly from a learned potential's proposal. Each element's binding energies are tied to one measured line, so the functionals' agreement on their size shows little, and it's their changes between members that test them. The runs have a frozen core, and on our test molecules r²SCAN's 2p shifts of Al, Si, P and S were on average 6 to 7% larger than all-electron PySCF's, by up to 0.6 eV, and some metals' were off by as large a share or more. A small shift whose initial- and final-state parts nearly cancel can be off by a larger one. A member with unlike atoms of an element gives the sort that its note names. Unless the quantity names an element, that atom can be of another element from one member to the next, as the one that binds comes first. Outside metals each face has its own zero, its vacuum level, so a change of binding energy between faces includes that of their potentials, and spectra wouldn't show it as it stands. Members can differ in their site and coverage, and their own records have the known errors."], "members": [{"member": "β-Si₃N₄(0001) with 6.0 NH₂ and 6.0 NH per nm²", "note": "1s of N in Zr(NMe2)4 (which has no bond to the surface), bonded to 2 C and Zr; its sort is unchecked against measurements", "r²SCAN": 402.15, "HSE06": 402.2, "PBEsol": 402.3}, {"member": "hydroxylated α-Al₂O₃(0001), with 15.3 bridging OH per nm²", "note": "1s of N in Zr(NMe2)4, bonded to 2 C and Zr; the mean of 1 at 401.50 and 3 at 401.93 in r²SCAN; its sort is unchecked against measurements", "r²SCAN": 401.82, "HSE06": 401.85, "PBEsol": 402.01}, {"member": "hydroxylated monoclinic HfO₂(-111), with 2.3 terminal OH and 2.3 bridging OH per nm²", "note": "1s of N in Zr(NMe2)4, bonded to 2 C and Zr, and to Hf of the surface; its sort is unchecked against measurements", "r²SCAN": 402.75, "HSE06": 402.84, "PBEsol": 402.93}, {"member": "amorphous SiO₂ with 4.1 OH per nm²", "note": "1s of N in Zr(NMe2)4 (which has no bond to the surface), bonded to 2 C and Zr; its sort is unchecked against measurements", "r²SCAN": 403.46, "HSE06": 403.51, "PBEsol": 403.6}, {"member": "α-cristobalite SiO₂(101) with 4.9 single silanols per nm²", "note": "1s of N in Zr(NMe2)4 (which has no bond to the surface), bonded to 2 C and Zr; its sort is unchecked against measurements", "r²SCAN": 403.52, "HSE06": 403.57, "PBEsol": 403.67}, {"member": "amorphous SiO₂ with 4.1 Si–CH₃ per nm²", "note": "1s of N in Zr(NMe2)4 (which has no bond to the surface), bonded to 2 C and Zr; its sort is unchecked against measurements", "r²SCAN": 402.17, "HSE06": 402.21, "PBEsol": 402.3}, {"member": "α-cristobalite SiO₂(101) with 2.4 OSiMe₃ and 2.4 OH per nm²", "note": "1s of N in Zr(NMe2)4 (which has no bond to the surface), bonded to 2 C and Zr; its sort is unchecked against measurements", "r²SCAN": 402.03, "HSE06": 402.06, "PBEsol": 402.18}], "agreement": {"margin": 0.1, "all methods": {"on_each_member's_sign": {"agree": 7, "disagree": 0}, "on_each_pair's_order": {"agree": 19, "disagree": 0, "too_close_to_tell": 2}}, "HSE06 against r²SCAN": {"on_each_member's_sign": {"agree": 7, "disagree": 0}, "on_each_pair's_order": {"agree": 19, "disagree": 0, "too_close_to_tell": 2}, "mean_difference": 0.0486, "mean_absolute_difference_as_percent_of_the_mean_size": 0.0, "mean_absolute_difference_in_changes_between_members_as_percent_of_their_mean_size": 2.7}, "PBEsol against r²SCAN": {"on_each_member's_sign": {"agree": 7, "disagree": 0}, "on_each_pair's_order": {"agree": 19, "disagree": 0, "too_close_to_tell": 2}, "mean_difference": 0.156, "mean_absolute_difference_as_percent_of_the_mean_size": 0.0, "mean_absolute_difference_in_changes_between_members_as_percent_of_their_mean_size": 3.0}}}, {"quantity": "C 1s binding energy from the clean face's vacuum level, in eV", "methods_and_checks": ["Plane-wave PAW DFT in VASP 6.6.1, as the difference of total energies with and without a core hole, corrected on a surface for the hole's periodic images. Each functional takes the same structure, which r²SCAN+rVV10 in our DFT code relaxed, mostly from a learned potential's proposal. Each element's binding energies are tied to one measured line, so the functionals' agreement on their size shows little, and it's their changes between members that test them. The runs have a frozen core, and on our test molecules r²SCAN's 2p shifts of Al, Si, P and S were on average 6 to 7% larger than all-electron PySCF's, by up to 0.6 eV, and some metals' were off by as large a share or more. A small shift whose initial- and final-state parts nearly cancel can be off by a larger one. A member with unlike atoms of an element gives the sort that its note names. Unless the quantity names an element, that atom can be of another element from one member to the next, as the one that binds comes first. Outside metals each face has its own zero, its vacuum level, so a change of binding energy between faces includes that of their potentials, and spectra wouldn't show it as it stands. Members can differ in their site and coverage, and their own records have the known errors."], "members": [{"member": "β-Si₃N₄(0001) with 6.0 NH₂ and 6.0 NH per nm²", "note": "1s of C in Zr(NMe2)4 (which has no bond to the surface), bonded to 3 H and N; its sort is unchecked against measurements", "r²SCAN": 289.89, "HSE06": 289.92, "PBEsol": 289.83}, {"member": "hydroxylated α-Al₂O₃(0001), with 15.3 bridging OH per nm²", "note": "1s of C in Zr(NMe2)4, bonded to 3 H and N; its sort is unchecked against measurements", "r²SCAN": 289.68, "HSE06": 289.69, "PBEsol": 289.66}, {"member": "hydroxylated monoclinic HfO₂(-111), with 2.3 terminal OH and 2.3 bridging OH per nm²", "note": "1s of C in Zr(NMe2)4, bonded to 3 H and N; its sort is unchecked against measurements", "r²SCAN": 290.08, "HSE06": 290.12, "PBEsol": 290.04}, {"member": "amorphous SiO₂ with 4.1 OH per nm²", "note": "1s of C in Zr(NMe2)4 (which has no bond to the surface), bonded to 3 H and N; its sort is unchecked against measurements", "r²SCAN": 291.15, "HSE06": 291.18, "PBEsol": 291.07}, {"member": "α-cristobalite SiO₂(101) with 4.9 single silanols per nm²", "note": "1s of C in Zr(NMe2)4 (which has no bond to the surface), bonded to 3 H and N; its sort is unchecked against measurements", "r²SCAN": 291.28, "HSE06": 291.32, "PBEsol": 291.21}, {"member": "amorphous SiO₂ with 4.1 Si–CH₃ per nm²", "note": "1s of C in Zr(NMe2)4 (which has no bond to the surface), bonded to 3 H and N; its sort is unchecked against measurements", "r²SCAN": 290.17, "HSE06": 290.2, "PBEsol": 290.12}, {"member": "α-cristobalite SiO₂(101) with 2.4 OSiMe₃ and 2.4 OH per nm²", "note": "1s of C in Zr(NMe2)4 (which has no bond to the surface), bonded to 3 H and N; its sort is unchecked against measurements", "r²SCAN": 290.1, "HSE06": 290.12, "PBEsol": 290.05}], "agreement": {"margin": 0.1, "all methods": {"on_each_member's_sign": {"agree": 7, "disagree": 0}, "on_each_pair's_order": {"agree": 18, "disagree": 0, "too_close_to_tell": 3}}, "HSE06 against r²SCAN": {"on_each_member's_sign": {"agree": 7, "disagree": 0}, "on_each_pair's_order": {"agree": 18, "disagree": 0, "too_close_to_tell": 3}, "mean_difference": 0.0286, "mean_absolute_difference_as_percent_of_the_mean_size": 0.0, "mean_absolute_difference_in_changes_between_members_as_percent_of_their_mean_size": 1.8}, "PBEsol against r²SCAN": {"on_each_member's_sign": {"agree": 7, "disagree": 0}, "on_each_pair's_order": {"agree": 18, "disagree": 0, "too_close_to_tell": 3}, "mean_difference": -0.0529, "mean_absolute_difference_as_percent_of_the_mean_size": 0.0, "mean_absolute_difference_in_changes_between_members_as_percent_of_their_mean_size": 3.4}}}]}